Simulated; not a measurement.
{"formula": "Ta3V2Ru", "space_group": "P4/mmm", "property": "Bader charges", "method": {"name": "r²SCAN, with Bader's analysis of the density", "program": "our DFT code", "known_error": "In our tests on over 100 crystals, our DFT code's and VASP's mean charges of an element differed by 0.01 e in the median, and by about 0.3 e at most, in perchlorates, where our DFT code's match a calculation with all the electrons."}, "notes": ["Sites are numbered by element in the order of the structure's list, and are given only where an element's atoms differ by 0.05 e or more.", "A Bader charge is not an oxidation state: in a salt it's usually smaller, and in an alloy it also counts how the atoms share the space.", "Our own script averages the atoms' charges, and gives any maximum of the density on a bond between two like atoms of a non-metal or metalloid to those atoms.", "Electrons between the atoms, as in an electride, count as an atom's unless the density has a maximum there.", "The values leave out spin–orbit coupling."], "structure": {"cell": {"a": 3.135, "c": 9.528}, "sites": [["Ta", "1a", 0, 0, 0], ["Ta", "2g", 0, 0, 0.3311], ["V", "2h", 0.5, 0.5, 0.1664], ["Ru", "1d", 0.5, 0.5, 0.5]], "relaxed_in": "r²SCAN", "starting_structure": "a calculated one from the Alexandria database"}, "values": {"mean_charges_e": {"Ta": 0.22, "V": 0.31, "Ru": -1.29}, "charges_of_unlike_sites_e": {"Ta1": -0.16, "Ta2": 0.41}, "mean_basin_volumes_Å3": {"Ta": 16.9, "V": 12.2, "Ru": 18.6}}, "ground_state": {"method": "r²SCAN", "program": "our DFT code", "energy_above_hull_meV_per_atom": 56, "magnetic_order": "none"}, "run_times": {"this_property": ["Our DFT code, r²SCAN single point with Bader charges (6 atoms, 968 k-points): 24 s on 4 vCPUs (AMD EPYC)."]}}